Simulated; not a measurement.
{"formula": "MnSiO3", "space_group": "C2/c", "property": "relaxed structure and ground state", "method": {"name": "PBEsol", "program": "dft", "in_general": "The crystal is relaxed with density functional theory in a plane-wave PAW code, using PBEsol, a GGA functional, with spin. DFT starts from a learned potential's guess (PET-MAD or PET-OMat) where that lies near the starting structure, and from the starting structure too where the guess goes far. A few collinear magnetic orders are tried wherever a moment survives, and the relaxation keeps the starting symmetry unless such an order lowers it. All this is at 0 K, for perfectly ordered crystals, without zero-point energy, spin–orbit coupling, a Hubbard U or long-range dispersion forces."}, "structure": {"cell": {"a": 9.894, "b": 9.389, "c": 5.308, "beta": 110.26}, "sites": [["Mn", "4e", 0, 0.1136, 0.25], ["Mn", "4e", 0, 0.7642, 0.25], ["Si", "8f", 0.1979, 0.4173, 0.2325], ["O", "8f", 0.1242, 0.2637, 0.1306], ["O", "8f", 0.1255, 0.0827, 0.6534], ["O", "8f", 0.1436, 0.4732, 0.4746]], "relaxed_in": "PBEsol", "starting_structure": "a measured one from the Crystallography Open Database", "before_relaxation": {"space_group": "P2_1/c", "cell": {"a": 9.627, "b": 9.179, "c": 5.298, "beta": 103.29}, "sites": [["Mn", "4e", 0.2465, 0.0181, 0.4757], ["Mn", "4e", 0.249, 0.6507, 0.4809], ["Si", "4e", 0.0498, 0.1646, 0.805], ["Si", "4e", 0.4569, 0.1615, 0.2431], ["O", "4e", 0.1017, 0.2106, 0.1166], ["O", "4e", 0.1226, 0.659, 0.768], ["O", "4e", 0.1294, 0.0185, 0.7544], ["O", "4e", 0.3709, 0.6587, 0.1921], ["O", "4e", 0.3794, 0.0058, 0.2156], ["O", "4e", 0.3976, 0.2367, 0.4846]]}}, "values": {"volume_Å3_per_atom": 11.56, "density_g_per_cm3": 3.76, "formation_energy_eV_per_atom": -2.205, "band_gap_eV": 1.78, "least_direct_gap_eV": 1.78, "magnetic_order": "antiferromagnetic", "net_spin_moment_μB_per_formula_unit": 0.0, "largest_atomic_spin_moment_μB": 4.01}, "measured": ["The calculation began from the structure of COD 1544671 (Tokonami et al., Mineralogical Journal 9, 424, 1979)."], "notes_on_the_results": {"notes": ["Relaxed MnSiO₃: space group C2/c, 20 atoms in the primitive cell, 11.56 Å³ per atom, 3.76 g/cm³", "The crystal began in space group P2_1/c with 40 atoms in the primitive cell, and ended within 0.03 Å of this higher symmetry.", "Neighbours: Mn1 has 6 O (2 at 2.09, 2 at 2.11 and 2 at 2.38 Å) [MnO₆ octahedron, uneven bonds, angles 78 to 102°]. Mn2 has 4 O (2 at 1.98 and 2 at 2.08 Å) [MnO₄, with angles of 92, 93, 98 and 165°]. Si has 4 O (1 at 1.62, 2 at 1.64 and 1 at 1.65 Å) [SiO₄ tetrahedron, angles 107 to 115°]. O1 has 1 Si at 1.62 Å and 2 Mn at 1.98 and 2.11 Å. O2 has 1 Si at 1.64 Å and 3 Mn (1 at 2.08, 1 at 2.09 and 1 at 2.38 Å). O3 has 2 Si at 1.64 and 1.65 Å (139° apart). The shortest Mn–Mn distance is 2.89 Å, Si–Si 3.07 Å and Mn–Si 3.13 Å.", "DFT ends in this structure both from the starting structure and from a learned potential's guess.", "Formation energy: −2.205 eV per atom, from α-Mn (space group I-43m, taken as ferrimagnetic, unlike the real metal), Si (space group Fd-3m) and O₂ molecules.", "Magnetism: antiferromagnetic, with no net moment. Spins are opposed in all of the Mn1–Mn2 pairs at 2.89 Å and in all at 3.28 Å. The moments within atomic spheres, whose radii are about 0.4 of each atom's shortest bond and so grow with it, are Mn2 ±3.81, Mn1 ±4.01 μB.", "This is the lowest state found from 70 collinear starts. On one structure close to the final one, rougher runs with fewer k-points give the states these energies in meV per Mn, by the share of pairs that are opposed: this order (all of Mn1–Mn2 at 2.89 Å, all at 3.28 Å and all of Mn2–Mn2 at 4.74 Å), −118; all of Mn1–Mn2 at 2.89 Å, all at 3.28 Å and half of Mn2–Mn2 at 4.74 Å, −117; all of Mn1–Mn2 at 2.89 Å, all at 3.28 Å and none of Mn2–Mn2 at 4.74 Å, −117; parallel, 0. With each relaxed and with the full k-points, this state lies 78 meV per Mn below parallel spins. The list leaves out further states, from −113 up.", "Band gap (PBEsol): 1.78 eV, direct. That is in the zone of the magnetic cell, which is twice as large as the crystal's primitive cell and folds its bands."]}, "run_times": {"this_calculation": ["The learned potential PET-OMat, first guess at the structure, which DFT may not use (40 atoms): 13 s on 4 vCPUs (Intel Xeon).", "PBEsol single point, 13 runs (40 atoms, spin-polarised): from 13 s (16 k-points, light settings) to 24 s (20 k-points) on 4 vCPUs (AMD EPYC), summing to 3.9 min.", "PBEsol single point, 61 runs (spin-polarised): from 6 s to 47 s (both of those: 40 atoms, 16 k-points, light settings) on 16 vCPUs, summing to 14 min.", "PBEsol relaxation, 10 runs (40 atoms, spin-polarised): from 15 s (20 k-points, 5 steps) to 51 s (84 k-points, 2 steps) on 16 vCPUs, summing to 4.4 min.", "PBEsol single point with band energies, 2 runs (40 atoms, 84 k-points, spin-polarised): 45 s (bands at 24 k-points) and 77 s (bands at 81 k-points) on 16 vCPUs (AMD EPYC).", "Together these used 5.8 vCPU-hours."]}}